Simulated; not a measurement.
{"formula": "Rb3Sc3TiSe8", "space_group": "R-3m", "property": "relaxed structure and formation energy", "method": {"name": "r²SCAN+rVV10", "program": "dft"}, "notes": ["A learned potential took the relaxation's first steps, and DFT finished it. No distortion of lower symmetry was looked for, except any that an order of spins or orbitals brings, so the crystal may be unstable against one.", "The hull is built from a list of measured and predicted phases of these elements, in the same method. Most of those were relaxed by a learned potential and then loosely by DFT, which in a few left the potential's cell as it was.", "In our tests the cohesive energies of 22 transition metals missed by 0.4 eV per atom on average, and a compound carries its elements' errors in proportion.", "A label such as Se1 counts that element's sites, in the structure's order.", "The formation energy is relative to bcc Rb, hcp Sc (ferromagnetic in r²SCAN+rVV10, unlike the real metal; the moments lower that metal by about 40 meV per Sc atom), ω-Ti (lower in r²SCAN+rVV10 than its usual form) and trigonal Se.", "Our list of phases has no other structure of this formula, so none was compared."], "caution": "Some of these results are doubtful; see the notes after them.", "structure": {"cell": {"a": 7.763, "c": 24.044}, "sites": [["Rb", "9d", 0.5, 0, 0.5], ["Sc", "9e", 0.5, 0, 0], ["Ti", "3a", 0, 0, 0], ["Se", "6c", 0, 0, 0.2708], ["Se", "18h", 0.1609, 0.8391, 0.0609]], "relaxed_in": "r²SCAN+rVV10", "before_relaxation": {"source": "a calculated one from the Alexandria database", "space_group": "R-3m", "cell": {"a": 7.836, "c": 24.377}, "sites": [["Rb", "9d", 0.5, 0, 0.5], ["Sc", "9e", 0.5, 0, 0], ["Ti", "3a", 0, 0, 0], ["Se", "6c", 0, 0, 0.2712], ["Se", "18h", 0.1606, 0.8394, 0.0604]]}}, "values": {"formation_energy_eV_per_atom": -1.745, "energy_above_hull_meV_per_atom": 11, "cohesive_energy_eV_per_atom": 4.52, "band_gap_eV": 0.86, "gap_is_direct": true, "least_direct_gap_eV": 0.86, "density_g_per_cm3": 4.25, "volume_Å3_per_atom": 27.89, "magnetic_order": "none", "dimensions_of_bonding": 3, "is_polar": false, "nearest_neighbours_Å": {"Ti–Se": 2.61, "Sc–Se": 2.7, "Rb–Se": 3.36}, "neighbours": {"Rb": "6 Se at 3.36 Å", "Sc": "6 Se (2 at 2.70 and 4 at 2.71 Å) [ScSe₆ octahedron, angles 84 to 96°]", "Ti": "6 Se at 2.61 Å [TiSe₆ octahedron]", "Se1": "3 Sc at 2.70 Å and 3 Rb at 3.36 Å", "Se2": "1 Ti at 2.61 Å, 2 Sc at 2.71 Å and 2 Rb at 3.36 Å"}, "shortest_distances_of_other_pairs_Å": {"Rb–Rb": 3.88, "Sc–Sc": 3.88, "Sc–Ti": 3.88}, "lowest_mixture_of_other_formulas": [{"formula": "RbSc3Se5", "space_group": "C2/m", "share_of_atoms": 0.6, "formation_energy_eV_per_atom": -1.951, "structure_is_by_analogy": true}, {"formula": "Rb2TiSe3", "space_group": "C2/c", "share_of_atoms": 0.4, "formation_energy_eV_per_atom": -1.464, "structure_is_from": "Alexandria"}], "energy_above_that_mixture_meV_per_atom": 11}, "notes_on_the_results": {"notes": ["Through its 6 Se, Sc shares edges with 4 Sc and 2 Ti. Through its 6 Se, Ti shares edges with 6 Sc. That count leaves out Rb.", "No moments survive from a start with parallel spins.", "The band gap is direct, at Γ.", "At its size, the gap in r²SCAN+rVV10 is typically 20 to 40% too narrow, by our tests, and can be under half the real one."], "on_the_method": {"known_error": "On compounds with a large volume per atom in our tests, it missed measured formation enthalpies by 0.06 eV per atom and volumes by 1.7% on average. Its competing phases and elements may have used any of our builds. Put on one zero, their energies agreed within 0.13 meV per atom in nine of ten, but about one magnetic run in fifty ended in another state."}}, "run_times": {"relaxation_and_ground_state": ["The learned potential PET-MAD, first guess at the structure, which DFT may not use (15 atoms): 20 s on 4 vCPUs (AMD EPYC).", "r²SCAN+rVV10 single point, 3 runs (15 atoms): from 10 s (128 k-points) to 16 s (108 k-points) on 4 vCPUs, summing to 38 s.", "r²SCAN+rVV10 relaxation (15 atoms, 4×4×4 k-mesh, 5 steps): 13 s on 16 vCPUs (Intel Xeon).", "r²SCAN+rVV10 single point with band energies (15 atoms, 4×4×4 k-mesh, bands at 50 k-points): 13 s on 16 vCPUs (AMD EPYC).", "r²SCAN+rVV10 single point with band energies (15 atoms, 4×4×4 k-mesh, bands at 3 k-points): 21 s on 4 vCPUs (Intel Xeon).", "Together these used 12 vCPU-minutes."]}}